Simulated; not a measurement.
{"formula": "Li2MnCl5", "space_group": "Cm", "property": "band gap", "method": {"name": "HSE06, without phonons or spin–orbit coupling", "program": "dft", "known_error": "In our tests on 44 magnetic insulators of 3d metals, HSE06 missed the measured gap, mostly an edge of absorption, by 0.7 eV on average, and was usually too wide."}, "notes": ["Whether the gap is direct is judged in the zone of the magnetic cell, which is twice as large as the crystal's primitive cell and folds its bands.", "The remaining notes are on the crystal's structure and ground state.", "r²SCAN+U can choose the wrong magnetic order, or give one to a crystal that really has none."], "values": {"band_gap_eV": 2.42, "gap_type": "indirect", "least_direct_gap_eV": 2.53, "sizes_of_the_largest_moments_within_atomic_spheres_μB": {"Mn": 3.71}}, "structure": {"cell": {"a": 9.877, "b": 8.153, "c": 5.766, "beta": 126.32}, "sites": [["Li", "4b", 0, 0.211, 0], ["Mn", "2a", 0.2028, 0, 0.811], ["Cl", "2a", 0.1703, 0, 0.3502], ["Cl", "2a", 0.4914, 0, 0.1092], ["Cl", "2a", 0.9226, 0, 0.6204], ["Cl", "4b", 0.2083, 0.2776, 0.8702]], "relaxed_in": "r²SCAN+U (U = 1.7 eV on Mn)", "starting_structure": "a calculated one from the Alexandria database"}, "ground_state": {"method": "r²SCAN+U", "program": "dft", "energy_above_hull_meV_per_atom": 37, "band_gap_eV": 1.34, "magnetic_order": "antiferromagnetic"}, "run_times": {"this_property": ["HSE06 single point with band energies (16 atoms, 30 k-points, bands at 5 k-points, spin-polarised): 30 s on 16 vCPUs (AMD EPYC)."]}}